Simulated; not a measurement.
{"material": "amorphous Sb₂₆Si₇Te₆₇", "family": "selector and phase-change alloys", "design": {"base": "Te", "second": "Si", "second_percent": 7, "third": "Sb", "third_percent": 26, "fourth": null, "fourth_percent": 0}, "nominal_atomic_percent": {"Sb": 26.0, "Si": 7.0, "Te": 67.0}, "method": "One cell of this glass, which learned potentials quenched from the melt and DFT then relaxed. One cell's values scatter about the glass's. The melts were cooled under a load, which was chosen to bring six trial glasses near their measured densities. So fast a quench leaves more disorder than a real glass has, and the composition may really crystallise or unmix. VASP then calculated the cells in r²SCAN+rVV10 at one k-point, without spin. A cell counts as relaxed if no force is over 0.15 eV/Å. A learned potential proposes how the ions follow a strain or a field, and directions in which it slides are pinned. That can leave one cell's modulus a fifth too high. The moduli are Voigt's averages, an upper bound. Neighbours are counted within 0.4 Å of the sum of their covalent radii but not across four-membered rings, and their means are over the atoms. The mean bond length averages each kind of bond's median. The formation energy is from the elements' crystals and molecules, whose runs had their own cutoff and k-meshes, with no correction. The electrons' responses are plain r²SCAN's. The spectrum is of independent electrons on a finer mesh, with the empty bands raised by HSE06's shift. Tauc's line is fitted where α is 100,000 to 400,000 per cm. The index is at 1550 nm, from that spectrum alone. The index leaves out the defects' absorption, below the Tauc gap or under 0.25 eV in r²SCAN. A nearly gapless cell's index can be a fifth from the others'.", "check_against_measurements": {"summary": "Against measurements on chalcogenide films and glasses, this method's mean error, and its root-mean-square error in a change, were: density 3% low and 4% (32 cases, and 1 with no value); Young's modulus 14% low and 20% (32 cases); index 7% high and 11% (18 cases); dielectric constant κ 4% high and 24% (8 cases, and 2 with no value); Tauc gap 22% low and 29% (27 cases). Over amorphous materials of all sorts, they were 1% high and 2% for 50 bond lengths, and 1% high and 13% for 53 coordination numbers. Between like materials the Tauc gap did no better than predicting no change. There were too few cases to judge dielectric constant κ. No formation energy or thermal conductivity was compared.", "properties": {"density": {"bar": "met", "least_change_taken_as_resolved": "10%"}, "Young's modulus": {"bar": "missed, with an error in a change of 20%, against a bar of 13% and 44% for predicting no change", "least_change_taken_as_resolved": "22%"}, "refractive index": {"bar": "missed, with an error in a change of 11%, against a bar of 3.5% and 22% for predicting no change", "least_change_taken_as_resolved": "13%"}, "mean bond length": {"bar": "missed, with an error in a change of 2.7% among films, against a bar of 2% and 22% for predicting no change", "least_change_taken_as_resolved": "4%"}, "mean coordination number": {"bar": "missed, with an error in a change of 13% (15% among films), against a bar of 10% and 69% for predicting no change", "least_change_taken_as_resolved": "17%"}}, "failed": {"Tauc gap, between like materials": "an error in a change of 29%, against a bar of 9% and 24% for predicting no change"}}, "atoms_in_the_cell": {"Sb": 26, "Si": 7, "Te": 67}, "density_g_per_cm3": 5.641, "youngs_modulus_gpa": 24.458, "mean_coordination": 2.6, "mean_bond_length_angstrom": 2.818, "formation_energy_ev_per_atom": 0.017, "bulk_modulus_gpa": 18.861, "shear_modulus_gpa": 9.525, "failures": [], "structure_from_the_learned_potential": {"cubic_cell_side_angstrom": 15.043, "positions_angstrom": {"Sb": [[2.532, 5.112, 0.044], [2.973, 11.598, 3.023], [5.104, 10.123, 14.314], [13.276, 0.824, 13.465], [6.109, 14.428, 8.548], [3.595, 2.657, 7.339], [9.755, 8.155, 7.678], [9.226, 14.809, 6.137], [9.32, 6.928, 3.077], [10.032, 9.134, 14.782], [6.734, 12.793, 10.816], [9.735, 0.448, 10.596], [13.965, 3.593, 8.053], [7.311, 5.985, 14.514], [8.961, 3.588, 7.164], [2.111, 13.72, 7.252], [12.66, 6.178, 7.574], [14.412, 10.115, 7.105], [4.692, 0.24, 4.006], [14.672, 13.101, 10.623], [12.008, 2.173, 4.839], [5.974, 4.334, 3.552], [4.571, 7.801, 4.498], [14.736, 7.757, 0.672], [1.672, 6.712, 7.019], [1.688, 12.258, 14.052]], "Si": [[9.828, 0.644, 14.854], [13.419, 13.431, 6.837], [4.854, 4.444, 11.663], [12.844, 10.935, 0.769], [9.298, 8.052, 11.454], [3.175, 10.26, 6.845], [6.722, 14.402, 14.297]], "Te": [[12.863, 9.791, 13.502], [5.509, 10.331, 3.451], [4.57, 8.239, 7.424], [14.829, 7.753, 9.003], [7.247, 1.604, 9.893], [11.628, 14.8, 1.363], [6.068, 1.769, 5.953], [5.071, 6.195, 1.518], [7.638, 0.883, 1.097], [11.824, 8.856, 5.819], [10.532, 11.793, 1.178], [6.318, 12.303, 0.684], [1.462, 6.515, 2.444], [6.804, 3.564, 13.068], [14.495, 0.164, 8.222], [11.221, 8.803, 10.028], [12.736, 4.478, 10.926], [2.454, 7.461, 13.294], [7.836, 8.704, 1.434], [9.499, 10.916, 4.75], [12.289, 13.629, 12.023], [13.037, 9.059, 2.471], [9.434, 4.806, 9.753], [12.482, 11.734, 8.463], [6.23, 10.243, 9.771], [3.5, 0.281, 9.32], [14.323, 2.178, 11.196], [8.851, 4.601, 1.486], [3.358, 13.954, 1.047], [4.899, 0.146, 12.945], [8.006, 10.353, 7.182], [14.957, 3.509, 5.268], [5.157, 4.476, 9.086], [4.651, 2.224, 1.819], [14.266, 6.214, 5.198], [0.951, 0.481, 1.222], [14.776, 6.15, 11.971], [7.908, 13.13, 4.249], [4.906, 6.998, 12.032], [7.338, 6.697, 5.104], [3.869, 11.359, 12.144], [9.015, 13.882, 13.217], [0.213, 10.461, 12.22], [9.202, 13.033, 9.268], [14.692, 12.513, 1.243], [3.545, 4.74, 5.098], [4.499, 12.31, 6.236], [1.827, 9.257, 4.916], [12.946, 5.61, 0.763], [11.019, 1.917, 8.161], [2.138, 0.725, 5.128], [7.601, 6.943, 9.919], [1.944, 2.892, 2.236], [1.102, 14.774, 12.399], [12.745, 2.285, 2.058], [9.204, 1.888, 4.266], [11.764, 14.048, 5.041], [10.882, 4.929, 5.461], [1.765, 10.937, 8.808], [10.789, 2.488, 13.496], [2.578, 9.959, 0.748], [10.13, 6.464, 13.186], [8.319, 10.02, 12.694], [14.779, 4.327, 14.155], [14.988, 12.383, 5.197], [2.794, 3.333, 12.432], [1.526, 4.452, 8.859]]}}, "structure_relaxed_by_dft": {"cubic_cell_side_angstrom": 15.192, "positions_angstrom": {"Sb": [[2.621, 5.165, 0.448], [2.844, 11.695, 3.061], [5.169, 10.489, 14.561], [13.333, 0.638, 13.743], [6.224, 14.572, 8.605], [3.714, 2.609, 7.392], [9.888, 8.371, 7.64], [9.231, 14.889, 5.957], [9.428, 7.133, 3.105], [10.102, 9.331, 14.859], [6.896, 12.894, 10.875], [9.835, 0.547, 10.642], [13.862, 3.533, 8.345], [7.656, 6.003, 14.583], [9.071, 3.728, 7.093], [2.113, 13.772, 7.4], [12.669, 6.131, 7.792], [14.454, 10.154, 7.188], [4.76, 0.061, 4.207], [14.54, 13.114, 10.615], [12.097, 2.231, 4.832], [6.032, 4.397, 3.605], [4.519, 7.943, 4.55], [14.889, 7.898, 0.629], [1.532, 6.691, 7.487], [1.682, 12.419, 14.143]], "Si": [[9.855, 0.737, 14.982], [13.457, 13.61, 6.858], [5.275, 4.341, 11.721], [12.939, 11.085, 0.668], [9.403, 8.16, 11.482], [3.193, 10.307, 7.021], [6.663, 14.931, 14.418]], "Te": [[13.015, 9.789, 13.617], [5.432, 10.559, 3.262], [4.752, 8.375, 7.418], [14.776, 7.728, 9.276], [7.323, 1.651, 9.895], [11.6, 14.985, 1.386], [6.183, 1.717, 6.032], [5.246, 6.133, 1.413], [7.65, 1.284, 0.969], [11.986, 8.952, 5.751], [10.612, 11.966, 0.996], [6.167, 12.84, 0.694], [1.479, 6.734, 2.521], [7.44, 3.648, 12.833], [14.474, 0.112, 8.42], [11.258, 9.087, 10.047], [12.998, 4.219, 11.117], [2.558, 7.243, 13.55], [7.897, 8.739, 1.328], [9.612, 11.018, 4.587], [12.258, 13.687, 12.191], [13.285, 9.302, 2.466], [9.695, 4.939, 9.656], [12.462, 11.86, 8.404], [6.511, 10.361, 9.77], [3.596, 0.352, 9.321], [14.767, 1.933, 11.666], [9.13, 4.753, 1.55], [3.11, 14.2, 1.29], [4.626, 0.32, 13.014], [8.183, 10.608, 7.109], [14.971, 3.453, 5.365], [5.137, 4.557, 9.189], [4.602, 2.155, 2.095], [14.455, 6.193, 5.497], [0.749, 0.619, 1.514], [15.124, 5.84, 12.207], [7.982, 13.217, 4.017], [5.047, 6.855, 12.303], [7.37, 6.827, 5.042], [3.994, 11.617, 12.289], [8.881, 14.242, 13.274], [0.234, 10.536, 12.412], [9.332, 13.252, 9.369], [14.755, 12.753, 1.02], [3.667, 4.955, 5.093], [4.442, 12.428, 6.345], [1.812, 9.274, 5.116], [13.055, 5.791, 0.749], [10.969, 1.857, 8.07], [2.198, 0.637, 5.305], [7.745, 6.986, 9.947], [1.982, 2.898, 2.717], [1.231, 14.66, 12.168], [12.804, 2.324, 2.076], [9.253, 1.928, 4.241], [11.851, 14.182, 4.99], [11.062, 5.007, 5.408], [1.765, 10.957, 8.98], [11.086, 2.489, 13.652], [2.581, 10.134, 0.696], [10.382, 6.631, 13.223], [8.349, 10.097, 12.726], [14.856, 4.231, 14.514], [15.086, 12.418, 5.355], [3.503, 2.916, 12.878], [1.416, 4.213, 8.945]]}}, "run_times": ["melt and quench on a learned NEP in LAMMPS, and an anneal on PET-MAD-S 1.6, 6 runs (100 atoms): 786 to 1,069 s each on 4 vCPUs (AMD EPYC, Intel Xeon).", "r²SCAN+rVV10 relaxation in VASP, 5 runs (100 atoms): 1,194 to 3,934 s each on 16 vCPUs (AMD EPYC, Intel Xeon).", "r²SCAN response to a field in VASP, with no result, 2 runs: 127 to 180 s each on 16 vCPUs (AMD EPYC).", "r²SCAN+rVV10 elastic constants in VASP, 5 runs (100 atoms): 1,015 to 2,028 s each on 16 vCPUs (AMD EPYC, Intel Xeon).", "HSE06 levels in VASP, 3 runs (100 atoms): 156 to 267 s each on 16 vCPUs (AMD EPYC, Intel Xeon).", "r²SCAN optical spectrum in VASP, 3 runs (100 atoms): 754 to 1,086 s each on 16 vCPUs (AMD EPYC, Intel Xeon).", "r²SCAN response to a field in VASP (100 atoms): 9,425 s on 16 vCPUs (AMD EPYC).", "r²SCAN+rVV10 force constants in VASP (100 atoms): 1,157 s on 16 vCPUs (AMD EPYC)."]}